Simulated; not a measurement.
{"formula": "Hf3TiO8", "space_group": "I-42m", "property": "point defect", "of": {"defect": "Gd on Hf's site", "site": ["Hf", "2a", 0, 0, 0]}, "method": {"name": "HSE06 supercell at one k-point, with the atoms held where r²SCAN left them after a search in PBEsol, and corrected for its size, with the 4f electrons of Gd held in the core, as many as Gd³⁺ has", "program": "VASP 6.6.1, with our DFT code for the band gap and the permittivities, and pydefect 0.10.1 for the correction", "known_error": "This sort of defect wasn't checked systematically, but donors' levels deeper than 0.1 eV were 0.3 eV from measured ones on average, and anion vacancies' 0.5 eV; any level at which the 4f shell of Gd gains or loses an electron is missing, and so is any charge that needs one; it binds localised holes less deeply than our study in r²SCAN, by up to 2 eV in the widest gaps."}, "notes": ["Charges from +1 to −1 were calculated, in a supercell of 60 atoms whose images lie 9.5 Å apart. There, at one mean-value k-point, away from Γ, VASP relaxed nine defect structures with PBEsol, and then, with r²SCAN, the best at each charge that the defect held. A relaxation stops, often at its first step in the second functional, once it is predicted to gain under 4 meV more in the first or 8 meV in the second, and that gain is counted. One that runs out of steps may have up to 50 meV left. The size correction (after Kumagai and Oba) uses a static permittivity of 17 to 56 by axis. Of two sites it is on the one that is lowest at a charge of −1, by 0.32 eV in PBEsol. Its other charges were started only there, and on another site its levels may differ.", "VASP then ran HSE06 on three of the defect's structures and on the perfect cell, with the atoms held. Those are the states that were stable in r²SCAN or might become so, and the hybrid hasn't tested any other charge. The valence-band top is the perfect cell's highest level, moved by r²SCAN's step from its k-point to the true top, and the gap of 5.2 eV is HSE06's by our DFT code. These values leave out spin–orbit coupling, which hardly changes the ground state's gap.", "The 4f electrons of Gd are held in the core, so any band edge, level or trapping that they would bring is left out.", "This Gd has no valence electron left to give once the defect's charge is −1, so at +1 the further holes are on the host's atoms, some of which may have formed a new bond. Only the nearest neighbours are listed, so longer bonds may be left out.", "In such a compound of Ti, HSE06's gap may be too wide as well as too narrow, and the levels' depths err with it.", "The remaining notes are on the crystal's structure and ground state.", "In a wide-gap oxide of Ti, V, Nb, Ta, Mo or W, the gap in r²SCAN is typically 0 to 15% below the measured edge of absorption, by our tests."], "caution": "Some of these results are doubtful; see the notes after them.", "values": {"host_band_gap_eV": 5.16, "stable_charges": null, "transition_levels": [{"charges": "+1/-1", "above_valence_band_eV": null, "below_conduction_band_eV": null}]}, "structure": {"cell": {"a": 5.012, "c": 10.408}, "sites": [["Hf", "2a", 0, 0, 0], ["Hf", "4d", 0, 0.5, 0.25], ["Ti", "2b", 0, 0, 0.5], ["O", "8i", 0.208, 0.208, 0.1572], ["O", "8i", 0.2238, 0.2238, 0.4084]], "relaxed_in": "r²SCAN", "starting_structure": "an ordered model of a disordered alloy, made by putting other elements into a structure from the Materials Project or the Crystallography Open Database and relaxing it with the learned potential PET-OMat"}, "ground_state": {"method": "r²SCAN", "program": "our DFT code", "energy_above_hull_meV_per_atom": 35, "magnetic_order": "none"}, "repeats": [{"of": "the study of a defect in HSE06", "report": ["Where the record gives no value, any figure that this repeat has for it isn't a value either.", "The defect wasn't repeated, since our DFT code hasn't been set up here with Gd's 4f electrons held in the core.", "The repeat doesn't remove any doubt that the notes give."]}], "notes_on_the_results": {"notes": ["The study in r²SCAN has these doubts. A hole traps itself beside it by 0.53 eV, and in the perfect crystal by 0.51 eV, so the defect hardly binds it, and the energy and levels at a charge of 0 aren't counted. The hybrid ran only on its structures, so a level beside a charge of 0 isn't settled here either.", "As the Fermi level rises through the gap, the defect's charge seems to go from +1 to −1. (+1/−1) isn't settled, and came out 0.67 eV above the valence-band top and 4.48 eV below the conduction-band bottom. It takes more than one electron at once (negative U), and there the charge 0 lies 0.31 eV higher.", "Counting from the valence-band top, the study from r²SCAN's energies, in the same gap, has (+1/0) unsettled at 0.46 eV; (0/−1) at 0.53 eV. That study's energy at a charge of 0 isn't plain r²SCAN's, whose self-interaction tends to spread a carrier. The trapped hole's energy is taken from its orbital, as calculated in the same structure without that carrier. Not all of that study's levels are settled.", "At a charge of −1, it has 8 O at 2.33 Å, where Hf had 8 O at 2.19 Å. At a charge of +1, it has 8 O at 2.20 to 2.43 Å, where Hf had 8 O at 2.19 Å, and one O atom has moved 1.4 Å off its site.", "At a charge of +1, HSE06 leaves a force of 1.2 eV/Å, net of any in the perfect cell, on an atom, so that state might gain up to some tenths of an eV by relaxing. With self-interaction taken out, the study in r²SCAN traps a hole 0.53 eV from the valence-band top, at a charge of 0. Methods can differ by half an eV or more on such a carrier, even on one structure."]}, "run_times": {"this_property": ["Our DFT code, HSE06 single point with band energies (12 atoms, 75 k-points, bands at 5 k-points): 58 s on 16 vCPUs (AMD EPYC).", "Our DFT code, r²SCAN single point with band energies (12 atoms, 147 k-points, bands at 4 k-points): 11 s on 4 vCPUs (AMD EPYC).", "Our DFT code, r²SCAN DFPT Γ-point phonons, permittivity and Born charges with their ground state (12 atoms, 75 k-points, 75-point k-mesh for the density and further k-points of its own for the field's response): 20 s on 16 vCPUs (AMD EPYC).", "Our DFT code, r²SCAN DFPT Γ-point phonons with their ground state (12 atoms, 288 k-points): 49 s on 16 vCPUs (AMD EPYC).", "pydefect, finite-size charge corrections, 16 runs: 2 to 3 s each on 4 vCPUs, summing to 35 s.", "Its runs, timed or not, include those on the perfect crystal, and the semilocal search for the defect's structures."]}}